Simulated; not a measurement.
{"material": "VNi3", "space_group": "I4/mmm (139)", "method": "Plane-wave PAW DFT in our DFT code, on a perfect, fully ordered crystal, which may really be disordered, or stable only at another pressure or temperature. The main method, r²SCAN, relaxed it at 0 K within its space group, and searched its primitive cell for a lower electronic or magnetic state. Its Fermi surface is in r²SCAN, PBEsol, LAK (the meta-GGA of Lebeda, Aschebrock and Kümmel) and HSE06, all from that structure and any moments, with no further search. Spin–orbit coupling is left out unless it's named. The interpolated bands were cut into sheets at a row of energies, for a thermal mean at 295 K, and Chambers's formula was summed over the electrons' semiclassical orbits on them, without magnetic breakdown. Except in any section on phonons, the scattering isn't calculated. Every state is assumed to have either the same mean free path λ or the same relaxation time, whose size then cancels from the weak-field Hall coefficient.", "definitions": "The Hall tensor R is that of E = (R B) × J, and is negative for electrons. Its mean is a third of its trace. The Hall density is 1/|eR|, from that mean, and counts the carriers only for a single round pocket. ρλ is the resistivity times an equal path, and its mean is that of the mean conductivity. The Hall mobility is the size of the mean R over the mean resistivity, so in an anisotropic metal it mixes directions. It's left out where the anisotropy is extreme, or puts it above the mobility for every choice of axes. The ballistic conductance is per area of the named plane. x lies along a, y in the plane of a and b, and z at right angles to both.", "tests": "Our tests, as shares of a Hall tensor's largest component (or of 0.5e-10 m³/C, if that is more), for assumed scattering: in the main method, finer meshes and sheets moved about 4,000 metals' tensors at 0 K by a median 0.3%, about one in 100 by over 10%, and the worst by 56%. Our own sum over the triangles stands in for the orbits where the usual sheets failed, where ρλ differs over tenfold between directions, or where the tensors at 0 and 295 K lie very far apart. In PBEsol, VASP with BoltzTraP2 repeated 131 cells of up to 8 atoms within a median 2.5% for equal paths and 5% for equal times, though a tenth were over about 20% off, and the worst 73%. The finer settings moved the mean transverse magnetoresistance at 100 T nm by a median 0.3% of itself and up to 20%, where it's over 0.001%. HSE06's k-mesh is twice as coarse as the others', and neither it nor the phonons' meshes were tested.", "lab_check": "Our Hall coefficients missed their lab check, which was fixed beforehand for equal paths. In 15 nonmagnetic compounds at room temperature, two of them silicides and none an aluminide, the main method's differed from the measured ones by a median 59%, with one sign wrong, and 5 of 14 elements' signs were wrong too. For equal times the compounds' differed by 57%, with no sign wrong. With the phonons' own scattering they differed by 39%, with no sign wrong, in the 14 that gave a value. Most of the measurements are of films or were read off figures, and three doubtful ones were left out. Other studies of three of our worst misses, which we looked for only afterwards, differ from those used by up to tenfold and lie nearer to ours, so these figures may overstate our errors up to twofold.", "series": ["Crystals in I4/mmm with 1+2 Ni and 1 X in the primitive cell: Hall coefficients"], "doubts": ["Some of these results are doubtful; see the notes after them."], "with_the_phonons'_scattering": {"method": "The linearised Boltzmann equation was solved at 295 K, at each functional's own 0 K lattice and without spin–orbit coupling, with harmonic phonons and their couplings from density-functional perturbation theory. It leaves out thermal expansion, anharmonicity, defects and all other scattering. The mean free path is ρλ over the resistivity, averaged over three axes.", "by_method": {"r²SCAN": {"Hall_coefficient_1e-10_m3_C": {"field along a": 2.07, "field along c": 2.48, "mean": 2.2}, "resistivity_uohm_cm": {"along a": 13.7, "along c": 12.7, "mean": 13.4}, "mean_free_path_nm": 9.0, "Hall_mobility_cm2_V_s": 16.0, "cell_lengths_A": [3.489, 3.489, 7.132]}, "PBEsol": {"Hall_coefficient_1e-10_m3_C": {"field along a": 1.89, "field along c": 2.46, "mean": 2.08}, "resistivity_uohm_cm": {"along a": 13.9, "along c": 13.3, "mean": 13.7}, "mean_free_path_nm": 8.47, "Hall_mobility_cm2_V_s": 15.0, "cell_lengths_A": [3.48, 3.48, 7.111]}, "RPBE": {"Hall_coefficient_1e-10_m3_C": {"field along a": 2.07, "field along c": 2.52, "mean": 2.22}, "resistivity_uohm_cm": {"along a": 15.8, "along c": 15.5, "mean": 15.7}, "mean_free_path_nm": 7.77, "Hall_mobility_cm2_V_s": 14.0, "cell_lengths_A": [3.56, 3.56, 7.274]}}, "the_resistivity's_lab_check": "This method missed its lab check. At room temperature the main method differed from the measured phonon-limited resistivities of 10 compounds by a factor of 1.6 on average (7 too low). Studies of one compound can differ by 70%. It differed from 16 less certain values, most of which include defects' resistance, by a factor of 1.9 on average (15 too low)."}, "Hall_coefficient_at_295_K_for_assumed_scattering_1e-10_m3_C": {"r²SCAN": {"equal_mean_free_paths": {"field along a": 0.971, "field along c": -0.31, "mean": 0.544}, "equal_relaxation_times": {"field along a": 1.41, "field along c": 4.4, "mean": 2.4}}, "PBEsol": {"equal_mean_free_paths": {"field along a": 0.802, "field along c": -0.346, "mean": 0.42}, "equal_relaxation_times": {"field along a": 1.36, "field along c": 4.28, "mean": 2.33}}, "LAK": {"equal_mean_free_paths": {"field along a": 1.2, "field along c": 0.185, "mean": 0.863}, "equal_relaxation_times": {"field along a": 1.41, "field along c": 4.74, "mean": 2.52}}, "HSE06": {"equal_mean_free_paths": {"field along a": 1.38, "field along c": 0.862, "mean": 1.21}, "equal_relaxation_times": {"field along a": 1.3, "field along c": 3.25, "mean": 1.95}}}, "its_mean_for_equal_paths": {"sign": "All 4 methods with a value have it positive, though they share that assumption.", "range_across_methods_1e-10_m3_C": 0.79, "as_percent_of_their_mean_size": 100.0}, "from_that_mean": {"r²SCAN": {"sign": "as of holes", "Hall_density_1e22_per_cm3": 11.5, "Hall_density_per_atom": 1.25, "Hall_mobility_for_each_nm_of_path_cm2_V_s": 0.452}, "PBEsol": {"sign": "as of holes", "Hall_density_1e22_per_cm3": 14.9, "Hall_density_per_atom": 1.61, "Hall_mobility_for_each_nm_of_path_cm2_V_s": 0.358}, "LAK": {"sign": "as of holes", "Hall_density_1e22_per_cm3": 7.24, "Hall_density_per_atom": 0.785, "Hall_mobility_for_each_nm_of_path_cm2_V_s": 0.696}, "HSE06": {"sign": "as of holes", "Hall_density_1e22_per_cm3": 5.18, "Hall_density_per_atom": 0.562, "Hall_mobility_for_each_nm_of_path_cm2_V_s": 0.968}}, "by_band_in_r²SCAN_for_equal_paths": {"about": "The bands near the Fermi level, upwards in energy, but for those with next to no part. Two that a screw axis sticks together on a face of the zone count as one.", "bands": [{"percent_of_the_conductivity": 0.0, "part_of_the_mean_Hall_coefficient_1e-10_m3_C": 0.006}, {"percent_of_the_conductivity": 7.9, "part_of_the_mean_Hall_coefficient_1e-10_m3_C": 0.53}, {"percent_of_the_conductivity": 88.4, "part_of_the_mean_Hall_coefficient_1e-10_m3_C": 0.569}, {"percent_of_the_conductivity": 3.7, "part_of_the_mean_Hall_coefficient_1e-10_m3_C": -0.561}]}, "magnetoresistance": {"about": "The rise of the resistivity in a field, in % and to no finer than 0.001, for equal paths. It depends only on the field times the path. A mean is over fields and currents along x, y and z. These values have no lab check.", "transverse_mean": {"r²SCAN": {"100 T nm": 0.21, "1000 T nm": 12.0}, "PBEsol": {"100 T nm": 0.24, "1000 T nm": 13.0}, "LAK": {"100 T nm": 0.19, "1000 T nm": 11.0}, "HSE06": {"100 T nm": 0.16, "1000 T nm": 11.0}}, "longitudinal_mean": {"r²SCAN": {"100 T nm": 0.15, "1000 T nm": 10.0}, "PBEsol": {"100 T nm": 0.16, "1000 T nm": 11.0}, "LAK": {"100 T nm": 0.14, "1000 T nm": 10.0}, "HSE06": {"100 T nm": 0.15, "1000 T nm": 11.0}}, "in_r²SCAN_at_100_T_nm": {"field along x": {"current along x": 0.19, "current along y": 0.14, "current along z": 0.23}, "field along y": {"current along x": 0.14, "current along y": 0.19, "current along z": 0.23}, "field along z": {"current along x": 0.27, "current along y": 0.27, "current along z": 0.071}}}, "Fermi_surface": {"r²SCAN": {"rho_lambda_1e-16_ohm_m2": {"along a": 12.4, "along c": 11.4, "mean": 12.0}, "mean_speed_1e5_m_s": 3.74, "ballistic_conductance_1e15_S_m2": {"(001)": 0.634, "(100)": 0.589, "(110)": 0.627, "(101)": 0.599, "(111)": 0.631}}, "PBEsol": {"rho_lambda_1e-16_ohm_m2": {"along a": 11.9, "along c": 11.4, "mean": 11.7}, "mean_speed_1e5_m_s": 3.53, "ballistic_conductance_1e15_S_m2": {"(001)": 0.645, "(100)": 0.613, "(110)": 0.651, "(101)": 0.615, "(111)": 0.651}}, "LAK": {"rho_lambda_1e-16_ohm_m2": {"along a": 13.0, "along c": 11.3, "mean": 12.4}, "mean_speed_1e5_m_s": 3.82, "ballistic_conductance_1e15_S_m2": {"(001)": 0.628, "(100)": 0.56, "(110)": 0.597, "(101)": 0.582, "(111)": 0.608}}, "HSE06": {"rho_lambda_1e-16_ohm_m2": {"along a": 11.9, "along c": 13.6, "mean": 12.5}, "mean_speed_1e5_m_s": 5.25, "ballistic_conductance_1e15_S_m2": {"(001)": 0.564, "(100)": 0.593, "(110)": 0.638, "(101)": 0.587, "(111)": 0.629}}}, "at_0_K": {"Hall_coefficient_1e-10_m3_C": {"r²SCAN": {"equal_mean_free_paths": {"field along a": 0.932, "field along c": -0.344, "mean": 0.507}, "equal_relaxation_times": {"field along a": 1.44, "field along c": 4.51, "mean": 2.46}}}, "largest_change_of_a_component_with_finer_meshes_and_sheets_in_r²SCAN": {"equal_mean_free_paths": {"1e-10_m3_C": 0.001, "percent_of_the_largest_component": 0.2}, "equal_relaxation_times": {"1e-10_m3_C": 0.003, "percent_of_the_largest_component": 0.1}}}, "second_code": {"method": "VASP 6.6.1's PBEsol bands on the same structure, interpolated by BoltzTraP2 and summed at 295 K by our own code. That interpolation converges slowly where bands cross, so its values on a coarser mesh are given too.", "Hall_coefficient_1e-10_m3_C_from_9855_distinct_k_points": {"equal_mean_free_paths": {"field along a": 0.794, "field along c": -0.345, "mean": 0.415}, "equal_relaxation_times": {"field along a": 1.35, "field along c": 4.25, "mean": 2.32}}, "Hall_coefficient_1e-10_m3_C_from_4200_distinct_k_points": {"equal_mean_free_paths": {"field along a": 0.795, "field along c": -0.347, "mean": 0.415}, "equal_relaxation_times": {"field along a": 1.35, "field along c": 4.29, "mean": 2.33}}, "largest_difference_from_dft's_PBEsol_as_percent_of_its_largest_component": {"equal_mean_free_paths": 1.0, "equal_relaxation_times": 0.7}}, "copper_calculated_likewise": {"Hall_coefficient_at_295_K_1e-10_m3_C": {"with_the_phonons'_scattering": {"r²SCAN": -0.399, "PBEsol": -0.389, "RPBE": -0.477}, "equal_mean_free_paths": {"r²SCAN": -0.357, "PBEsol": -0.358, "LAK": -0.35, "HSE06": -0.375}, "equal_relaxation_times": {"r²SCAN": -0.452, "PBEsol": -0.453, "LAK": -0.444, "HSE06": -0.472}}, "transverse_magnetoresistance_at_100_T_nm_percent": {"r²SCAN": 0.027, "PBEsol": 0.027, "LAK": 0.027, "HSE06": 0.028}}, "structure_in_r²SCAN": {"conventional_cell": {"lengths_A": [3.489, 3.489, 7.1316], "angles_deg": [90.0, 90.0, 90.0]}, "primitive_vectors_A": [[-1.7445, 1.7445, 3.5658], [1.7445, -1.7445, 3.5658], [1.7445, 1.7445, -3.5658]], "fractional_sites": [["V", 0.0, 0.0, 0.0], ["Ni", 0.5, 0.5, 0.0], ["Ni", 0.75, 0.25, 0.5], ["Ni", 0.25, 0.75, 0.5]]}, "notes_on_the_results": {"doubts": ["In HSE06 the program warned of a possible lower state, with a gap or unpaired spins, though true metals can get that warning too. None was searched for.", "For a field along at least one axis, the Hall coefficient's sign depends on the scattering."]}, "run_times": ["r²SCAN relaxation of the crystal, with a search for lower electronic states, in our DFT code (4 atoms): 460 s on 32 vCPUs (Intel Xeon).", "r²SCAN Fermi sheets at 295 K, with their orbits in a magnetic field, in our DFT code (4 atoms): 290 s on 16 vCPUs (Intel Xeon).", "r²SCAN Fermi sheets at 0 K, with their orbits in a magnetic field, in our DFT code, 2 runs (4 atoms): 13 to 28 s each on 16 vCPUs (AMD EPYC).", "PBEsol Fermi sheets at 295 K, with their orbits in a magnetic field, in our DFT code (4 atoms): 67 s on 16 vCPUs (AMD EPYC).", "LAK Fermi sheets at 295 K, with their orbits in a magnetic field, in our DFT code (4 atoms): 414 s on 16 vCPUs (Intel Xeon).", "HSE06 Fermi sheets at 295 K, with their orbits in a magnetic field, in our DFT code (4 atoms): 89 s on 16 vCPUs (Intel Xeon).", "r²SCAN phonons and their Hall coefficient, in our DFT code (4 atoms): 1,455 s on 32 vCPUs (AMD EPYC).", "PBEsol relaxation of the crystal, with a search for lower electronic states, in our DFT code (4 atoms): 223 s on 32 vCPUs (Intel Xeon).", "PBEsol phonons and their Hall coefficient, in our DFT code (4 atoms): 1,806 s on 32 vCPUs (Intel Xeon).", "RPBE relaxation of the crystal, with a search for lower electronic states, in our DFT code (4 atoms): 363 s on 32 vCPUs (Intel Xeon).", "RPBE phonons and their Hall coefficient, in our DFT code (4 atoms): 2,241 s on 32 vCPUs (Intel Xeon)."]}